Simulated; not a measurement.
{"formula": "Ti2Ni2RhPtAl2", "space_group": "P-4m2", "property": "plasma frequency and Fermi velocity", "method": {"name": "r²SCAN", "program": "The DFT code and BoltzTraP2 26.3.1", "known_error": "In our tests on 28 metals, its plasma frequencies missed the measured ones by 13% in the median and were mostly too high, most of all in the magnets Fe and FeSn, at 1.7 and 2.6 times the measured."}, "notes": ["BoltzTraP2 interpolated the bands from 694 irreducible k-points. The sums over the Fermi surface are at 300 K, without spin–orbit coupling. The plasma frequency is Drude's, unscreened. All electrons are taken to have one mean free path λ, which isn't calculated. Correlations that make electrons heavier are left out.", "These are the figures of the magnetic order that is given, and can change much with that order."], "caution": "Some of these results are doubtful; see the notes after them.", "structure": {"cell": {"a": 4.196, "c": 6.209}, "sites": [["Ti", "2g", 0, 0.5, 0.2442], ["Ni", "1a", 0, 0, 0], ["Ni", "1c", 0.5, 0.5, 0.5], ["Rh", "1b", 0.5, 0.5, 0], ["Pt", "1d", 0, 0, 0.5], ["Al", "2g", 0, 0.5, 0.7529]], "relaxed_in": "r²SCAN", "starting_structure": "a calculated one from the Open Quantum Materials Database"}, "values": {"plasma_frequency_eV": 2.47, "rms_fermi_velocity_1e5_m_per_s": 3.13, "resistivity_times_mean_free_path_1e-16_ohm_m2": 27.7, "lowest_plasma_frequency_eV": 0.82, "highest_plasma_frequency_eV": 4.12, "resistivity_times_mean_free_path_along_best_axis_1e-16_ohm_m2": 10.7, "resistivity_times_mean_free_path_along_worst_axis_1e-16_ohm_m2": 134}, "ground_state": {"method": "r²SCAN", "program": "dft", "energy_above_hull_meV_per_atom": 30, "magnetic_order": "antiferromagnetic"}, "notes_on_the_results": {"notes": ["The plasma frequency is 0.82 eV in the ab plane and 4.12 along c, with a root mean square of 2.47. On their own k-mesh, these sums have 0.33 states per eV and atom at the Fermi level.", "The resistivity times λ is 134 × 10⁻¹⁶ Ω m² in the ab plane and 10.7 along c, with a harmonic mean of 27.7.", "Its free electrons move almost only along one direction. Such a metal often opens a gap by a Peierls distortion, which needs a larger cell or less symmetry than the relaxation allows.", "The remaining notes are on the crystal's structure and ground state.", "Only some starts reach its moments, and DFT often gives such a metal moments that the real one lacks, so this one's may not be real.", "In its magnetic order, a distortion shifts atoms by up to 0.01 Å, which is averaged out in the structure that is given."]}, "run_times": {"this_property": ["r²SCAN single point with band energies, 6 runs (16 atoms, 384 k-points, spin-polarised): from 55 s (bands at 95 k-points) to 1.9 min (bands at 320 k-points) on 16 vCPUs (AMD EPYC), summing to 9.3 min.", "BoltzTraP2, band interpolation and Boltzmann transport, 3 runs (16 atoms, 20 bands): from 5 s (259 irreducible k-points) to 7 s (694 irreducible k-points) on 4 vCPUs (AMD EPYC), summing to 18 s.", "Together these used 2.5 vCPU-hours."]}}